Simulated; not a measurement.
{"title": "A matched pair for the selective deposition of HfO₂: HfCl₄, with imidazole as the inhibitor, on Cu(111) and on HfO₂", "precursor": "HfCl₄ [hafnium tetrachloride]", "inhibitor": "imidazole", "series": ["Selective deposition: HfCl₄ [hafnium tetrachloride], after each inhibitor, on two surfaces. The first is bare Cu(111), and the second is amorphous HfO₂ with 6.7 OH per nm²"], "method": "Plane-wave PAW DFT, on periodic slabs. Learned potentials quenched any glass and proposed the poses and paths, and r²SCAN+rVV10 refined the lowest, so it gives the structures, bond lengths and charges. The other functionals' energies are single points on those structures, with hybrids only where the slab has a gap. A lower pose or path may exist, and only a few sorts of first reaction were searched. On a layer those were up to three sorts at what is left of the surface, and one attack on the inhibitor.", "known_errors": "Such calculations failed our test of whether they predict a measured selectivity. A kinetic rule, which we fixed beforehand, turned their energies into a call of growth on one surface, on the other, or with no selectivity. It was right for 22 of 50 published cases (44%), where always saying “no selectivity” is right for 25. Of the 25 selective cases it got 6 and had 3 backwards, and it called 9 of the other 25 selective. Where all the functionals agreed it was right for 19 of 38. On 24 further cases it got 11, as does that same guess. This tests the slabs, the energies and that rule together, and says nothing of any one energy's accuracy. The simpler comparisons of rates that are given here weren't tested themselves, and neither they nor the methods' agreement should be read as a forecast of whether or where a film grows. Each surface is one small, ideal patch, which is taken to stay as it is. A rate is that of the most reactive site that was found, however scarce, so a face with few such sites can seem as reactive as one with many. Steps, grain boundaries, dirt, later reactions, the precursor's decomposition in the gas and the growth of nuclei are left out, so a ratio of first steps' rates isn't a film's selectivity. This method's transition states missed our check against measurements: r²SCAN+rVV10 put 18 of 19, mostly of small molecules on silicon and metals, lower against the gas than experiments do, and was off by 0.38 eV on average (76% of their mean size, or 3.7 decades in a rate at 250 °C), and rev-vdW-DF2 by 0.30 eV (59%). A second check judged r²SCAN+rVV10's mean errors by pass marks that we fixed beforehand. Its measurements are mostly of small molecules, and its desorptions mostly of weakly bound ones, near 200 K. The 55 free-energy barriers to desorption from metals were 22% off, mostly too high, which passes, but is no better than guessing one value for all (rev-vdW-DF2 was 30% off, mostly too low, and misses). Without Au and Ag r²SCAN+rVV10's error is 32%, which would miss. The 31 on bare oxides and graphite were 18% off, which passes (rev-vdW-DF2 was 29% off, and misses). The 20 prefactors of desorption were 1.5 decades off, mostly too high, which only just passes, but is no better than guessing one value for all. The 16 free-energy barriers to a first reaction on metals were 26% off, mostly too low, which misses (rev-vdW-DF2 was 26% off, mostly too low, and misses). The 14 free-energy barriers to a layer's decomposition on metals were 51% off, mostly too high, which misses, and is no better than guessing one value for all (rev-vdW-DF2 was 50% off, and misses). The worst was four times too high, in a perfect layer that left its fragments no free site, and 3 more layers gave no value. The 10 chances that a precursor reacts at a collision were 4.2 decades off, too high in 8, which misses, and is no better than guessing one value for all (rev-vdW-DF2 was 4.0 decades off, too high in 8, and misses). About half of those references are our estimates from the dose that saturates a face, whereas the calculation is for its best site. The 12 chances that H₂ or CH₄ reacts at a collision with a metal were 1.6 decades off, too high in 12, which passes (rev-vdW-DF2 was 1.0 decades off, too high in 10, and passes). The 43 full layers' densities were 27% off, which misses. On metals the outcome was right for 42 of 43 molecules that react on heating, and 18 of 27 that leave whole, which misses. Another 5 of its slowest cases hadn't ended. No rate was checked for a precursor of Mo, Ru or Hf, on a native oxide, or for any precursor on a layer.", "definitions": "Energies are electronic ones, in eV, with no zero-point term. A binding energy, a top and a reaction energy count from the surface and the molecule apart, and are negative where they lie lower. A reaction's top is its highest saddle, or what stands in for one, and its products may lie higher still. Its barrier is that top above the whole molecule's bound state, as it's given. No barrier was searched between that state and the gas or a path's start, so the desorption barrier is taken as the binding's size. A reaction's values are those of the site where its path was followed, and its product may lie lower at another. A table of the fastest reaction's rates takes each method's own fastest at each temperature. But on a layer each reaction's way in from the gas was followed too, and gives the top where it's the harder step. A layer's loss counts from the intact layer, with any co-reactant apart. It's that of one of the better-held molecules, so a weaker one may go sooner, and the last ones later. A method that has no value for it is given r²SCAN+rVV10's in the fates. Those and the uptakes are a freshly dosed layer's, before any co-reactant. A star marks what is bound to the surface, and ·H a molecule or ligand that has taken up a hydrogen.", "rates": {"about": "Rates are by transition-state theory, from each named method's energies on r²SCAN+rVV10's structures, with a value for each temperature. The spread is the range of the methods' logarithms. rev-vdW-DF2 and optB88-vdW are close kin, so their agreement shows little. Gases are ideal, with their translation, rigid rotation, symmetry number and spin. Calculated vibrations are r²SCAN+rVV10's harmonic ones, of the whole molecule and of the surface's light atoms that it engages. A small imaginary one counts as real, and any under 50 cm⁻¹ is raised to that. Vibrations from the clean face are r²SCAN+rVV10's harmonic ones for the same sort of state without the inhibitor, so they leave out any entropy that crowding takes. Estimated vibrations come from a rule of ours, which turns a gas's rigid motions into soft vibrations and is fitted to calculated ones, so their prefactors are only typical ones. On 919 calculated states, most of them outside that fit, it misses the free energy's thermal part by 12% on average (about 13-fold in a rate at 280 °C), and by far more with bulky ligands, so it's shifted to match a like calculated state where there is one. Every site is taken to cover 0.2 nm², to match the calculated one, to ignore its neighbours and to trap each molecule that strikes it while it's empty. Desorption follows from that by detailed balance. “At once” marks a constant over kT/h, about 10¹³ s⁻¹, where this theory fails and no spread is given. A reaction's rate is how fast an unreacted site is converted for good, if that were its only reaction. A product can fall back until its by-product leaves, or until a further step uses it up, which is assumed to take a second. Only the time that a site spends unreacted is counted, so a rate can exceed that step's. A layer's group that leaves as a molecule counts as lost only once it's in the gas. An H atom that splits off an arriving molecule on a metal is assumed not to return. The rate includes the wait for a molecule, so it can't exceed the collisions, and methods that all reach that limit may still differ on the barrier. Tunnelling, other conformers and a weakly bound molecule's free gliding are left out, so the spread isn't the whole error. These are single steps on an ideal face, and not rates of growth.", "celsius": [150, 250, 350], "pressures_Pa": {"precursor": 10, "inhibitor": 100}}, "surfaces": {"Cu(111)": {"is": "bare Cu(111)", "work_function_eV": {"r²SCAN+rVV10": 4.93}}, "HfO₂": {"is": "amorphous HfO₂ with 6.7 OH per nm²", "note": "This is one patch of 1.2 nm² of one glass, whose sites differ from each other and from other patches'.", "slab's_band_edges_from_the_vacuum_eV": {"r²SCAN+rVV10": {"highest_filled": -5.69, "lowest_empty": -1.4}, "HSE06-D3(BJ)": {"highest_filled": -6.39, "lowest_empty": -1.07}}}}, "precursor_on_the_clean_surfaces": {"Cu(111)": {"cell": "0.88 nm², 64 atoms before the gas, 4×4 k-points and 510 eV", "whole_molecule": {"held_by": "4 bonds between its Hf and the face's Cu and 3 bonds between its Cl and the face's Cu", "shortest_distances_Å": {"its Hf to the face's Cu": 2.51, "its Cl to the face's Cu": 2.43}, "its_most_stretched_bond": "Hf–Cl, by 8%", "bader_charge_of_the_bound_molecule_e": -0.3, "binding_energy_eV": {"r²SCAN+rVV10": -1.24, "rev-vdW-DF2": -0.72, "optB88-vdW": -0.78, "spread": "0.52 eV (42%)"}, "vibrations": "calculated", "desorption": {"log10_prefactor_per_second_at_250_C": 16.5, "log10_rate_constant_per_second": {"r²SCAN+rVV10": [3.0, 5.6, 7.4], "rev-vdW-DF2": [9.2, 10.6, 11.6], "optB88-vdW": [8.5, 10.1, 11.1], "spread": [6.2, 5.0, 4.2]}}}, "fastest_reaction_by_r²SCAN+rVV10_at_250_C": {"equation": "HfCl₄ → HfCl₃* + Cl*", "doubts": ["Some of these results are doubtful; see the notes after them."], "sort": "scission of its Hf–Cl bond", "lengths_at_its_top_Å": {"Hf–Cl, parting": 2.95}, "bader_charge_of_the_gas's_atoms_at_its_end_e": -0.21, "reaction_energy_eV": {"r²SCAN+rVV10": -1.19, "rev-vdW-DF2": -0.71, "optB88-vdW": -0.77, "spread": "0.48 eV (40%)"}, "vibrations": "calculated", "log10_prefactor_per_second_at_250_C": 12.8, "notes_on_the_results": {"doubts": ["By r²SCAN+rVV10 at 250 °C its product mostly falls back, so its rate rests on the assumed further step, and would be higher if that is quicker, as when its parts move apart on the metal or one of them desorbs."]}}}, "HfO₂": {"whole_molecule": {"held_by": "2 bonds between its Hf and the face's O, 1 bond between its Cl and the face's Hf and 2 hydrogen bonds between its Cl and the face's H", "shortest_distances_Å": {"its Hf to the face's O": 2.13, "its Cl to the face's Hf": 2.75, "its Cl to the face's H": 2.24}, "its_most_stretched_bond": "Hf–Cl, by 9%", "bader_charge_of_the_bound_molecule_e": -0.12, "binding_energy_eV": {"r²SCAN+rVV10": -2.85, "rev-vdW-DF2": -2.36, "optB88-vdW": -2.59, "HSE06-D3(BJ)": -3.03, "ωB97M-V": -3.01, "spread": "0.67 eV (24%)"}, "vibrations": "calculated", "desorption": {"log10_prefactor_per_second_at_250_C": 17.6, "log10_rate_constant_per_second": {"r²SCAN+rVV10": [-15.0, -8.7, -4.5], "rev-vdW-DF2": [-9.2, -4.1, -0.6], "optB88-vdW": [-11.9, -6.3, -2.5], "HSE06-D3(BJ)": [-17.2, -10.5, -6.0], "ωB97M-V": [-16.9, -10.3, -5.9], "spread": [8.0, 6.4, 5.4]}}}, "fastest_reaction_by_r²SCAN+rVV10_at_250_C": {"equation": "O–H* + HfCl₄ → O–HfCl₃* + HCl", "sort": "exchange of its Cl with the face's O–H", "lengths_at_its_top_Å": {"O–H, parting": 1.39, "H–Cl, forming": 1.43, "Hf–O, forming": 1.88}, "reaction_energy_with_the_by_product_in_the_gas_eV": {"r²SCAN+rVV10": -1.53, "rev-vdW-DF2": -1.23, "optB88-vdW": -1.38, "HSE06-D3(BJ)": -1.68, "ωB97M-V": -1.65, "spread": "0.45 eV (29%)"}, "desorption_barrier_of_the_by_product_eV": {"r²SCAN+rVV10": 0.39, "rev-vdW-DF2": 0.37, "optB88-vdW": 0.41, "HSE06-D3(BJ)": 0.42, "ωB97M-V": 0.34, "spread": "0.08 eV (21%)"}, "vibrations": "calculated", "log10_prefactor_per_second_at_250_C": 12.5}, "other_reactions": [{"equation": "HfCl₄ → HfCl₃* + Cl*", "r²SCAN+rVV10": {"reaction_energy_eV": -2.65}, "notes_on_the_results": {"doubts": ["At 250 °C its product mostly falls back."]}}]}}, "inhibitor_on_the_clean_surfaces": {"Cu(111)": {"cell": "0.88 nm², 64 atoms before the gas, 4×4 k-points and 510 eV", "whole_molecule": {"held_by": "1 bond between its N and the face's Cu", "shortest_distances_Å": {"its N to the face's Cu": 2.02}, "bader_charge_of_the_bound_molecule_e": 0.07, "binding_energy_eV": {"r²SCAN+rVV10": -1.03, "rev-vdW-DF2": -0.83, "optB88-vdW": -0.88, "spread": "0.20 eV (19%)"}, "vibrations": "calculated", "desorption": {"log10_prefactor_per_second_at_250_C": 16.5, "log10_rate_constant_per_second": {"r²SCAN+rVV10": [5.6, 7.7, 9.1], "rev-vdW-DF2": [8.1, 9.7, 10.8], "optB88-vdW": [7.4, 9.2, 10.4], "spread": [2.5, 2.0, 1.7]}}}, "fastest_reaction_by_r²SCAN+rVV10_at_250_C": {"equation": "imidazole → C₃H₃N₂* + H*, by C–H scission", "doubts": ["Some of these results are doubtful; see the notes after them."], "sort": "scission of one of its C–H bonds", "lengths_at_its_top_Å": {"C–H, parting": 1.51}, "bader_charge_of_the_gas's_atoms_at_its_end_e": -0.69, "reaction_energy_eV": {"r²SCAN+rVV10": -1.01, "rev-vdW-DF2": -0.58, "optB88-vdW": -0.54, "spread": "0.47 eV (47%)"}, "vibrations": "calculated", "log10_prefactor_per_second_at_250_C": 12.5, "notes_on_the_results": {"doubts": ["By r²SCAN+rVV10 at 250 °C its H could return within a second, so its rate holds only if that H is carried off."]}}, "other_reactions": [{"equation": "imidazole → N₂C₃H₃* + H*, by N–H scission", "doubts": ["Some of these results are doubtful; see the notes after them."], "r²SCAN+rVV10": {"reaction_energy_eV": -0.72}, "notes_on_the_results": {"doubts": ["Its reaction energy is that of a lower form of the product, to which no way was calculated."]}}]}, "HfO₂": {"whole_molecule": {"held_by": "1 bond between its N and the face's Hf and 1 hydrogen bond between its H and the face's O", "shortest_distances_Å": {"its N to the face's Hf": 2.44, "its H to the face's O": 2.22}, "bader_charge_of_the_bound_molecule_e": 0.05, "binding_energy_eV": {"r²SCAN+rVV10": -1.52, "rev-vdW-DF2": -1.34, "optB88-vdW": -1.53, "HSE06-D3(BJ)": -1.57, "ωB97M-V": -1.63, "spread": "0.29 eV (19%)"}, "vibrations": "calculated", "desorption": {"log10_prefactor_per_second_at_250_C": 17.6, "log10_rate_constant_per_second": {"r²SCAN+rVV10": [1.0, 4.2, 6.3], "rev-vdW-DF2": [3.1, 5.9, 7.8], "optB88-vdW": [0.9, 4.1, 6.2], "HSE06-D3(BJ)": [0.4, 3.7, 5.9], "ωB97M-V": [-0.3, 3.1, 5.4], "spread": [3.4, 2.8, 2.4]}}}, "fastest_reaction_by_r²SCAN+rVV10_at_250_C": {"equation": "OH* + imidazole → N₂C₃H₃* + H₂O (one of its paths)", "sort": "condensation of its N–H with the face's O–H group", "lengths_at_its_top_Å": {"N–H, parting": 1.72, "H–O, forming": 1.02, "Hf–N, forming": 2.62}, "desorption_barrier_of_the_by_product_eV": {"r²SCAN+rVV10": 0.43, "rev-vdW-DF2": 0.31, "optB88-vdW": 0.35, "HSE06-D3(BJ)": 0.33, "ωB97M-V": 0.35, "spread": "0.12 eV (28%)"}, "vibrations": "calculated", "log10_prefactor_per_second_at_250_C": 12.7}, "other_reactions": [{"equation": "imidazole → N₂C₃H₃* + H*, by N–H scission", "r²SCAN+rVV10": {"reaction_energy_eV": -0.95}, "notes_on_the_results": {"doubts": ["At 250 °C its product mostly falls back."]}}, {"equation": "OH* + imidazole → N₂C₃H₃* + H₂O (one of its paths)", "doubts": ["Its rate, and any one energy for its whole equation, let the by-product leave as the product takes its settled form, which has more bonds to the face. No barrier to that was searched for, so the rate is an upper limit."]}]}}, "inhibitor_layers": {"Cu(111)": {"form": "a layer of C₃H₃N₂ from imidazole, held by C–Cu and N–Cu bonds (imidazole → C₃H₃N₂* + ½ H₂)", "molecules_in_the_cell": 9, "molecules_per_nm2": 6.1, "height_Å": 4.9, "bonds_to_the_face": {"C–Cu": {"for_each_molecule": 1.8, "mean_Å": 2.06}, "N–Cu": {"for_each_molecule": 0.8, "mean_Å": 2.04}}, "share_of_the_face_hidden_from_above": 0.98, "widest_opening_from_above_Å": 0.5, "widest_opening_with_one_missing_Å": 2.4, "energy_of_adding_the_first_eV": {"r²SCAN+rVV10": -0.74, "rev-vdW-DF2": -0.48, "optB88-vdW": -0.5, "spread": "0.26 eV (35%)"}}, "HfO₂": {"form": "a layer of C₃H₃N₂ from imidazole, held by N–Hf bonds, in place of some of the face's OH (imidazole + OH* → C₃H₃N₂* + H₂O)", "molecules_in_the_cell": 4, "molecules_per_nm2": 3.3, "height_Å": 2.6, "bonds_to_the_face": {"N–Hf": {"for_each_molecule": 1.5, "mean_Å": 2.37}, "C–Hf": {"for_each_molecule": 0.2, "mean_Å": 2.75}}, "hydrogen_bonds": {"the face's O–H to its N": {"for_each_molecule": 0.2, "mean_Å": 1.7}}, "share_of_the_face_hidden_from_above": 0.64, "widest_opening_from_above_Å": 4.7, "widest_opening_with_one_missing_Å": 4.9, "face's_protons_left_in_the_cell": {"O–H": 3}, "energy_of_adding_the_first_eV": {"r²SCAN+rVV10": 0.03, "rev-vdW-DF2": 0.12, "optB88-vdW": 0.05, "HSE06-D3(BJ)": -0.1, "ωB97M-V": -0.01, "spread": "0.22 eV"}, "loss_by_heat": {"equation": "imidazole* → imidazole", "doubts": ["Some of these results are doubtful; see the notes after them."], "reaction_energy_with_the_by_product_in_the_gas_eV": {"r²SCAN+rVV10": 1.86, "rev-vdW-DF2": 1.71, "optB88-vdW": 1.86, "HSE06-D3(BJ)": 1.82, "ωB97M-V": 1.97, "spread": "0.26 eV (14%)"}, "vibrations": "estimated", "log10_rate_per_molecule_per_second": {"r²SCAN+rVV10": [-4.3, -0.1, 2.8], "rev-vdW-DF2": [-2.6, 1.3, 4.0], "optB88-vdW": [-4.4, -0.1, 2.7], "HSE06-D3(BJ)": [-3.9, 0.3, 3.1], "ωB97M-V": [-5.7, 1.9]}, "notes_on_the_results": {"doubts": ["Its energy rises all the way to its products, with no transition state.", "The layer is crowded, in that its weakest molecule gains 0.5 eV less than a lone one in r²SCAN+rVV10. Any one molecule's loss can relieve that, so a fast loss may only thin the layer."]}}, "notes_on_the_results": {"doubts": ["At 200 °C, with the inhibitor at 100 Pa and what it gives off at 0.1 Pa, this layer's free energy is about 0.3 eV a cell above that of a layer of 1 molecule, by r²SCAN+rVV10 and a lone molecule's thermal terms. So it would fill only with more of the inhibitor, or less of that gas."]}}}, "precursor_on_a_full_layer": {"Cu(111)": {"cell": "1.48 nm², with 180 atoms in the slab and its layer, 2×2 k-points and a cutoff of 510 eV", "not_searched": ["The products of scission of its Hf–Cl bond didn't keep their bonds as DFT relaxed them."], "whole_molecule": {"held_by": "no bond or hydrogen bond, going by distances", "shortest_distances_Å": {"its Hf to an inhibitor's H": 3.16}, "height_of_its_Hf_above_the_undisturbed_layer's_highest_heavy_atom_Å": 3.1, "bader_charge_of_the_bound_molecule_e": -0.16, "binding_energy_eV": {"r²SCAN+rVV10": -0.46, "rev-vdW-DF2": -0.4, "optB88-vdW": -0.57, "spread": "0.17 eV (37%)"}, "vibrations": "estimated", "desorption": {"log10_rate_constant_per_second": {"r²SCAN+rVV10": [12.3, "at once", "at once"], "rev-vdW-DF2": ["at once", "at once", "at once"], "optB88-vdW": [11.0, 12.1, 12.8]}}}, "fastest_reaction_by_r²SCAN+rVV10_at_250_C": {"equation": "[C₃H₂N₂]H* + HfCl₄ → [C₃H₂N₂]HfCl₃* + HCl, where the inhibitor's group is in square brackets", "sort": "an attack at the inhibitor's own N–H", "lengths_at_its_top_Å": {"N–H, parting": 2.01, "H–Cl, forming": 1.32, "Hf–N, forming": 2.26}, "reaction_energy_with_the_by_product_in_the_gas_eV": {"r²SCAN+rVV10": 1.73, "rev-vdW-DF2": 1.77, "optB88-vdW": 1.63, "spread": "0.14 eV (8%)"}, "vibrations": "estimated", "log10_prefactor_per_second_at_250_C": 12.7, "notes_on_the_results": {"doubts": ["In DFT its products didn't keep the equation's bonds while they lay together on the surface, so only their energy apart is given."]}}}, "HfO₂": {"note": "These take the layer as given, though r²SCAN+rVV10 doesn't show it to stay at 150 or 350 °C.", "whole_molecule": {"held_by": "bonding of its Hf to an inhibitor's N and hydrogen bonding of its Cl to the face's H", "shortest_distances_Å": {"its Cl to the face's H": 2.35, "its Hf to an inhibitor's N": 2.29}, "height_of_its_Hf_above_the_undisturbed_layer's_highest_heavy_atom_Å": -1.3, "bader_charge_of_the_bound_molecule_e": -0.1, "binding_energy_eV": {"r²SCAN+rVV10": -2.13, "rev-vdW-DF2": -1.91, "optB88-vdW": -2.21, "HSE06-D3(BJ)": -2.38, "ωB97M-V": -2.32, "spread": "0.47 eV (22%)"}, "vibrations": "estimated", "desorption": {"log10_prefactor_per_second_at_250_C": 18.5, "log10_rate_constant_per_second": {"r²SCAN+rVV10": [-7.0, -2.1], "rev-vdW-DF2": [-4.3, 0.0, 3.0], "optB88-vdW": [-7.8, -2.8, 0.6], "HSE06-D3(BJ)": [-9.9, -4.4, -0.8], "ωB97M-V": [-9.2, -3.9, -0.3]}}}, "other_reactions": [{"equation": "[C₃H₃N₂]H* + HfCl₄ → [C₃H₃N₂]HfCl₃* + HCl, where the inhibitor's group is in square brackets", "doubts": ["Some of these results are doubtful; see the notes after them."], "r²SCAN+rVV10": {"reaction_energy_with_the_by_product_in_the_gas_eV": -0.71}, "notes_on_the_results": {"doubts": ["Its saddle wasn't followed down to the reactants and the products.", "In the learned potential its products didn't keep the equation's bonds while they lay together on the surface, so only their energy apart is given."]}}]}}, "precursor_on_a_layer_with_one_molecule_missing": {"Cu(111)": {"cell": "1.48 nm², with 172 atoms in the slab and its layer, 2×2 k-points and a cutoff of 510 eV", "whole_molecule": {"held_by": "bonding of its Hf to an inhibitor's C and hydrogen bonding of its Cl to an inhibitor's H", "shortest_distances_Å": {"its Cl to an inhibitor's H": 2.51, "its Hf to an inhibitor's C": 2.49}, "height_of_its_Hf_above_the_undisturbed_layer's_highest_heavy_atom_Å": 1.5, "bader_charge_of_the_bound_molecule_e": -0.19, "binding_energy_eV": {"r²SCAN+rVV10": -0.87, "rev-vdW-DF2": -0.71, "optB88-vdW": -0.93, "spread": "0.22 eV (25%)"}, "vibrations": "estimated", "desorption": {"log10_prefactor_per_second_at_250_C": 16.8, "log10_rate_constant_per_second": {"r²SCAN+rVV10": [7.2, 9.1, 10.3], "rev-vdW-DF2": [9.1, 10.6, 11.6], "optB88-vdW": [6.4, 8.4, 9.8], "spread": [2.7, 2.2, 1.8]}}}, "fastest_reaction_by_r²SCAN+rVV10_at_250_C": {"equation": "[C₃H₂N₂]H* + HfCl₄ → [C₃H₂N₂]HfCl₃* + HCl, where the inhibitor's group is in square brackets", "sort": "an attack at the inhibitor's own N–H", "lengths_at_its_top_Å": {"N–H, parting": 1.71, "H–Cl, forming": 1.38, "Hf–N, forming": 2.23}, "reaction_energy_with_the_by_product_in_the_gas_eV": {"r²SCAN+rVV10": 1.01, "optB88-vdW": 1.04}, "vibrations": "estimated", "log10_prefactor_per_second_at_250_C": 13.1, "notes_on_the_results": {"doubts": ["In the learned potential its products didn't keep the equation's bonds while they lay together on the surface, so only their energy apart is given."]}}, "other_reactions": [{"equation": "HfCl₄ → HfCl₃* + Cl*", "r²SCAN+rVV10": {"reaction_energy_eV": 0.3}, "notes_on_the_results": {"doubts": ["At 250 °C its product mostly falls back."]}}]}}, "comparison": {"about": "These are calculated steps on ideal slabs, and no forecast of whether or where a film grows, even where the methods agree. A rule that we built on such steps called 22 of 50 published cases of selective deposition rightly (44%), where always saying “no selectivity” gets 25. What follows comes from the same states as the rates above. The precursor's uptake is how often an empty site gains it for at least a second. Where the bound molecule stays that long, every collision is assumed to count, less any that a calculated saddle before that state turns back. Otherwise it's the collisions times the chance of its likeliest reaction that leaves its central atom there. It has a range where a product can fall back or carry that atom off, or where the whole molecule, if it ignored its neighbours, would fill most sites but leaves within a second, as the further step that uses that state up takes a second or no time. Where r²SCAN+rVV10 has a by-product leave within that second, its calculated exit is the further step, and gives no range. By our own criterion the inhibitor stays where a lone molecule takes the layer's form within 100 s at 100 Pa, and then can't return to the gas within a second. A form that loses an H to a metal, or an acidic one to a bare metallic nitride's N or a metal's adsorbed O (whose hop to the metal is assumed), stays instead unless it's over 0.2 eV uphill in free energy, with that H adsorbed or gone as H₂ at 0.1 Pa, and always where we lack the H's energy. The layer is then taken to be complete, unless heat removes one of its molecules, or takes one over the top of a scission on a metal (other than a β hydrogen's), within a second, which may only thin it, and the precursor then has no rate. Nor has it where a form that wouldn't last crosses such a top, or loses one of two fragments other than H, sooner than it returns to the gas. Otherwise, where no form stays the surface is taken to be clean, though a few molecules may still break there, and where only another form does, whose layer wasn't calculated, the precursor has no rate. A layer is full by our own cut-off on what a further molecule gains, and a missing molecule's site is as it was before the inhibitor came. Further bonds, cross-links and reactions of a molecule's leftover ligands are left out, and only a few sorts of loss were searched. A form that has given off a by-product is assumed not to return, though on a hydroxylated oxide it might, by taking a neighbouring OH's proton.", "the_inhibitor's_fate": {"Cu(111)": {"note": "These leave out its decomposition, which has no calculated rate.", "r²SCAN+rVV10": ["stays unless it decomposes", "stays unless it decomposes", "stays but may not fill its layer"], "rev-vdW-DF2": ["reacts too slowly to stay", "stays only if its by-product can't return", "doesn't stay"], "optB88-vdW": ["reacts too slowly to stay", "reacts too slowly to stay", "doesn't stay"]}, "HfO₂": {"rev-vdW-DF2": ["reacts too slowly to stay", "thins or decomposes", "thins or decomposes"], "optB88-vdW": ["reacts too slowly to stay", "stays but takes a proton back", "thins or decomposes"], "HSE06-D3(BJ)": ["reacts too slowly to stay", "thins or decomposes", "thins or decomposes"], "ωB97M-V": ["stays in another form", "stays but takes a proton back", "thins or decomposes"]}}, "log10_of_the_precursor's_uptake_on_Cu(111)_over_that_on_HfO₂": {"without the inhibitor": {"r²SCAN+rVV10": ["-3.0 to 0.0", "-5.5 to 0.0", "-7.2 to 0.0"], "rev-vdW-DF2": ["-8.8 to 0.0", "-10.2 to 0.0", "-11.1 to -0.1"], "optB88-vdW": ["-8.1 to 0.0", "-9.6 to 0.0", "-10.6 to 0.0"], "spread": [5.8, 4.7, 3.9]}}, "at_250_C": {"the inhibitor": "By r²SCAN+rVV10, on Cu(111) the inhibitor stays unless it decomposes, and on HfO₂ it stays but may not fill its layer. On Cu(111) the layer's form lasts only if the H that it loses is carried off. On Cu(111) no rate is given for the layer's loss by heat or H₂O. On HfO₂ heat removes a better-held molecule of the layer in about 10^0 s (imidazole* → imidazole, +1.9 eV), which may only thin it, as it's crowded. What that leaves can differ from the calculated gap. On HfO₂ the full layer's free energy is about 0.2 eV a cell above that of 3 of its 4 molecules, with its by-product at 0.1 Pa, so it may not fill. On HfO₂ a molecule of the layer takes a proton from the face in about 10^-12 s and stays in that form, which the uptakes leave out. On HfO₂ no rate is given for the layer's loss by H₂O. By optB88-vdW, on Cu(111) it reacts too slowly to stay. By rev-vdW-DF2 and HSE06-D3(BJ), on HfO₂ it thins or decomposes. The film's own surface is like HfO₂, so in this model further doses of the inhibitor would fare on the film as they do there.", "without the inhibitor": "By r²SCAN+rVV10, on Cu(111) the precursor is taken up by reacting (HfCl₄ → HfCl₃* + Cl*), at about 10^-1 s⁻¹, or at about 10^4 s⁻¹ if that product, which can fall back, is used up at once. On HfO₂ the precursor binds by 2.8 eV and stays, and is assumed to be taken up at every collision, which is an upper limit, as any barrier on its way in is left out. Its calculated uptake is left undecided between the two by all 3 methods."}}}